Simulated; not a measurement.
{"formula": "BaLa2Co3O9", "space_group": "Cm", "property": "magnetic ground state among collinear orders", "method": {"name": "r²SCAN+U (U = 2.3 eV on Co)", "program": "dft", "known_error": "On oxides and halides with a U in our tests, it told rightly whether a magnet has a net moment or is an antiferromagnet in 158 of 184, missed measured ordered moments by 0.3 μB on average, and gave an order to 10 of 11 that really have none. Its competing phases and elements may have used any of our builds. Put on one zero, their energies agreed within 0.13 meV per atom in nine of ten, but about one magnetic run in fifty ended in another state."}, "notes": ["The moments are spins alone, and a site's is that within a sphere whose radius is about 0.4 of its atom's shortest bond.", "A label such as Co1 counts that element's sites, in the structure's order."], "caution": "Some of these results are doubtful; see the notes after them.", "structure": {"cell": {"a": 9.522, "b": 5.529, "c": 13.389, "beta": 90.98}, "sites": [["Ba", "2a", 0, 0, 0], ["Ba", "2a", 0.0063, 0, 0.5019], ["La", "2a", 0.3367, 0, 0.6709], ["La", "2a", 0.3349, 0, 0.169], ["La", "2a", 0.6636, 0, 0.8331], ["La", "2a", 0.6781, 0, 0.3336], ["Co", "2a", 0.0081, 0, 0.2514], ["Co", "2a", 0.3336, 0, 0.9184], ["Co", "2a", 0.3382, 0, 0.4186], ["Co", "2a", 0.6681, 0, 0.5832], ["Co", "2a", 0.6698, 0, 0.0839], ["Co", "2a", 0.9995, 0, 0.7515], ["O", "2a", 0.1644, 0, 0.3407], ["O", "2a", 0.1821, 0, 0.8216], ["O", "2a", 0.4855, 0, 0.0144], ["O", "2a", 0.5232, 0, 0.4883], ["O", "2a", 0.8159, 0, 0.6788], ["O", "2a", 0.8511, 0, 0.168], ["O", "4b", 0.0723, 0.2594, 0.6698], ["O", "4b", 0.1088, 0.2566, 0.1778], ["O", "4b", 0.2423, 0.2534, -0.0047], ["O", "4b", 0.2691, 0.2381, 0.5059], ["O", "4b", 0.4253, 0.2392, 0.8333], ["O", "4b", 0.4031, 0.2359, 0.3283]], "relaxed_in": "r²SCAN+U (U = 2.3 eV on Co)", "starting_structure": "a calculated one from the Materials Project"}, "values": {"magnetic_order": "antiferromagnetic", "kind_of_order_is_decided_in_this_method": false, "net_moment_μB_per_formula_unit": 0.0, "site_moments_μB": {"Co1": [2.78, -2.78], "Co2": [1.84, -1.84], "Co3": [1.46, -1.46], "Co4": [2.77, -2.77], "Co5": [2.79, -2.79], "Co6": [1.96, -1.96], "O1": [0.05, -0.05], "O2": [0.07, -0.07], "O4": [0.13, -0.13], "O5": [0.08, -0.08], "O6": [0.13, -0.13], "O10": [0.04, -0.04], "O11": [0.06, -0.06]}, "list_of_orders": [{"order": "the ground state's order (spins opposed in none of the Co3–Co4 pairs at 3.82 Å, none of the Co4–Co6 pairs at 3.85 Å, none of the Co1–Co3 pairs at 3.85 Å and all of the Co1–Co5 pairs at 3.92 Å)", "energy_meV_per_magnetic_atom": -21}, {"order": "spins opposed in none of the Co3–Co4 pairs at 3.82 Å, all of the Co4–Co6 pairs at 3.85 Å, none of the Co1–Co3 pairs at 3.85 Å and all of the Co1–Co5 pairs at 3.92 Å", "energy_meV_per_magnetic_atom": 0.0}, {"order": "parallel spins", "energy_meV_per_magnetic_atom": 0}]}, "ground_state": {"method": "r²SCAN+U", "program": "dft", "energy_above_hull_meV_per_atom": 50}, "notes_on_the_results": {"notes": ["A second start reached a lower form with another magnetic state, so the kind of order isn't decided.", "By their coarse meshes of k-points, the list's energies can be several meV off.", "Started from a learned potential's guess instead, DFT relaxes the crystal into another form, with space group Cc and 11.75 Å³ per atom, which is 5 meV per atom lower. That form is ferromagnetic, with moments of up to 2.67 μB within atomic spheres.", "Another structure of this formula, one from the Materials Project in space group C2/m, lies 7 meV per atom below the crystal.", "The magnetic order is undecided, since the lowest states are too close to rank with confidence. One of them has a net moment of 1.0 μB per formula unit, and the values are for another. Spins are parallel out to 3.86 Å, and opposed in all of the Co1–Co5 pairs at 3.89 Å and in none of the Co2–Co6 pairs at 3.91 Å. The pairs that O bridges at over 140° are Co–O–Co at 3.81 to 3.93 Å (165 to 173°), all parallel; and Co–O–Co at 3.90 Å (166 to 176°), 1/3 opposed.", "This is the lowest state found from 56 collinear starts. The list's distances and energies, per Co, are from rougher runs with fewer k-points, on the structure relaxed from parallel spins. With the two compared states relaxed and with the full k-points, this state lies 31 meV per Co below parallel spins. The list leaves out further states, from +2.3 up.", "The electrons with a U may settle in several states, and this is the lowest that a search found in this cell. A run that starts from free atoms' orbitals, with high parallel spins, ends instead in another metallic state. Before DFT's relaxation, which may have begun from a structure that a learned potential had relaxed, that lies 7 meV per atom above the lowest state that a search of the orbitals finds.", "The crystal comes out as a metal with its U, which suits insulators: a U favours moments, and an order of charges or orbitals that would open a gap can be missed."]}}